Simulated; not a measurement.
{"formula": "HfTi3As4", "space_group": "P3m1", "property": "orbital make-up of the electronic states", "method": {"name": "r²SCAN, with Löwdin's projections of the states", "program": "our DFT code", "known_error": "In our tests on 61 crystals, our DFT code and VASP agreed within 0.05 eV on a centre and 1 point on a share nine times in ten, but another choice of orbitals often changes a share by 10 to 60% of itself, and typically moves a centre by 0.1 eV, or by 0.3 for an early metal's d and 0.7 for a metal's p."}, "notes": ["Our DFT code projects the states on free atoms' orbitals, made orthogonal by Löwdin's method, and our own script averages over energy, so counts and shares are approximate.", "A shell's centre is the mean energy of the middle 80% of its filled states, over all its element's atoms, and its marks are the means around their 10% and 90% points. Its count includes its share of the bonds, so a formally empty shell has one too.", "Energies are from the Fermi level, and states are counted down to −17 eV. A shell may have gaps between its marks, so its centre is a mean and needn't be a level. Weight in a distant band can pull a mark far out, and the centre too.", "Densities of states are of both spins, and are converged to about 5%, except beside narrow peaks and in dips. Those at the Fermi level are averaged over about 0.1 eV, so beside a steep edge they take in its tail.", "The rest of the states lies in shells that aren't named, such as most elements' outer s, or in no orbital, as between the atoms. Most metals' empty p shells aren't projected on, so their neighbours' counts and shares take in part of that weight.", "These states are calculated without spin–orbit coupling, which would split Hf 5d."], "values": {"filled_shells": {"Hf 5d": {"electrons_per_atom": 3.1, "centre_eV": null, "lower_mark_eV": null, "upper_mark_eV": -0.6}, "Ti 3d": {"electrons_per_atom": 2.9, "centre_eV": -2.5, "lower_mark_eV": -6.4, "upper_mark_eV": -0.3}, "As 4s": {"electrons_per_atom": 1.6, "centre_eV": -11.79, "lower_mark_eV": -12.8, "upper_mark_eV": -10.0}, "As 4p": {"electrons_per_atom": 3.8, "centre_eV": -3.85, "lower_mark_eV": -5.7, "upper_mark_eV": -2.2}}, "states_at_the_fermi_level_per_eV_per_atom": 0.43, "mean_states_per_eV_per_atom_in_ranges_from_the_fermi_level": {"−1.5 to 0 eV": 0.36, "−0.3 to 0 eV": 0.4, "0 to 0.3 eV": 0.44, "0 to 1.5 eV": 1.08}, "shares_at_the_fermi_level_percent": {"Ti 3d": 78, "Hf 5d": 13, "As 4p": 4, "the rest": 4}, "states_at_the_fermi_level_per_eV_per_atom_of_its_element": {"Hf 5d": 0.46, "Ti 3d": 0.9, "As 4s": 0.003, "As 4p": 0.038}}, "structure": {"cell": {"a": 3.685, "c": 12.187}, "sites": [["Hf", "1a", 0, 0, 0], ["Ti", "1a", 0, 0, 0.2703], ["Ti", "1b", "1/3", "2/3", 0.4983], ["Ti", "1b", "1/3", "2/3", 0.7582], ["As", "1a", 0, 0, 0.6281], ["As", "1b", "1/3", "2/3", 0.14], ["As", "1c", "2/3", "1/3", 0.3843], ["As", "1c", "2/3", "1/3", 0.8712]], "relaxed_in": "r²SCAN", "starting_structure": "a calculated one from the Open Quantum Materials Database"}, "ground_state": {"method": "r²SCAN", "program": "our DFT code", "energy_above_hull_meV_per_atom": 2, "magnetic_order": "none"}, "notes_on_the_results": {"notes": ["Part of Hf 5d lies far down, among the s bands, which pull its lower mark down to −9.4 eV, and can pull its centre too, which comes out at −3.50 eV, so neither is given as a value.", "Within 1.5 eV of the Fermi level the density of states, per eV and atom and averaged over about 0.1 eV, is highest (1.84) at +1.40 eV. Within 1.5 eV of the Fermi level it is lowest (0.18) at the lower end of that range."]}, "run_times": {"this_property": ["Our DFT code, r²SCAN single point with density of states (8 atoms, 363 k-points, 2,646-point k-mesh for the density of states): 29 s on 16 vCPUs (AMD EPYC)."]}}